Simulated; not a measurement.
{"material": "amorphous SiO₂/largely crystalline HfO₂ with an oxide layer of 75% Ta and 25% Ca", "family": "dipole layers between amorphous silica and largely crystalline hafnia", "design": {"dopant": "Ca", "codopant": "Ta", "share": 75}, "added_cations_1e14_per_cm2": {"Ca": 1.81, "Ta": 5.44}, "method": "Learned potentials made this structure. NEP89 quenched the two films, and PET-MAD relaxed them, and then, with every mass set to 25 u, melted the middle of the stack at 5000 K, held it at 3200 K for 4.5 ps, cooled it to 1400 K in 9 ps and then to 100 K, and relaxed it. r²SCAN at 500 eV (PAW, Γ point, dipole correction) then relaxed it for up to 12 steps, towards 0.12 eV/Å. Atoms tagged 0 stayed where the potentials put them, and those tagged 2 moved as one body. The undoped stacks' and crystalline oxides' values were calculated beforehand in the DFT code, with the same PAW files. A threshold shift is the vacuum step of a blank, which is the same stack with a layer of HfO₂, less this stack's.", "check_against_measurements": "This method missed its check: for six elements, differences between mean shifts were 0.32 V off, where 0.25 was allowed and predicting no change gives 0.44. That supports a large change's direction, and not its size. The other quantities are unchecked. No measured shift was compared for Ca.", "limits": "There is no silicon channel, gate metal or fixed charge, and the layer was put at the interface by hand. The potentials have no explicit long-range electrostatics. PET-MAD's energies favour large dipoles more than r²SCAN's do, so it probably exaggerates differences between layers. The slab's free faces can set its gap. The melt's height is fixed by an assumed volume for each oxide, which the added thickness mostly repeats.", "note": "This is one small glass. Its step scatters from glass to glass by 0.6 to 1.2 V, depending on the layer, so only the mean of many is a prediction. A state's shares are as the DFT code divides it among the atoms, and another division would give other shares.", "zero_of_the_shifts": "The blank only adds HfO₂ to HfO₂, which should shift nothing, yet its vacuum step lies 0.26 ± 0.05 V from that of the stack with no layer, for an unknown cause. So the zero of these shifts is unsure by about that much, and those from the blank were mostly more negative than the measured ones.", "threshold_shift_of_all_cells_V": {"mean": -0.268, "standard_error": 0.07, "cells": 128, "mean_from_the_stack_with_no_layer": -0.003}, "r2SCAN": {"vacuum_step_hafnia_less_silica_eV": -0.762, "slab_gap_eV": 3.784, "highest_filled_state_shares": {"O": 0.95, "Si": 0.0, "Hf": 0.05, "Ta": 0.0, "Ca": 0.0}, "lowest_empty_state_shares": {"O": 0.37, "Si": 0.01, "Hf": 0.09, "Ta": 0.54, "Ca": 0.0}, "threshold_shift_V": -0.533, "largest_force_left_eV_per_angstrom": 0.081, "dopants": {"Ca": {"effective_coordination_number": 4.04, "oxygen_bond_angstrom": 2.287, "share_of_its_oxygens_on_Si": 0.56, "share_of_its_oxygens_on_Hf": 0.11}, "Ta": {"effective_coordination_number": 5.02, "oxygen_bond_angstrom": 1.935, "share_of_its_oxygens_on_Si": 0.37, "share_of_its_oxygens_on_Hf": 0.48}}, "Si_O_Si_bridges": 42, "oxygens_on_one_Si": 12, "O_O_bonds": 0}, "structure_from_the_learned_potentials": {"cell_angstrom": [10.5, 10.5, 29.0], "elements": "O O Si O O O O Si O O O Si O O O Si O Si Si O O O O O O O Si O Si Si O O O Si O O Si O Si O Si O O O O Si O O Si O Si O O O O Si O O Si O O Si Si O O Si Si O Si Si O O O O Hf O O O O O O O O O Hf Hf O Hf Hf O O Hf O Hf O O O Hf O Hf Hf O O O O O O Hf Hf O O O Hf Hf O O Hf O Hf O O Hf O O O Hf O O O O Hf Hf O Hf O O O Hf O O O O Hf Hf O O O O O O O O Ta O O Ta O Ta O O Ta O O O Ca Ta Ta Ca O", "tags": "1000100110000110010010110010011010101111100110011111001110000100111100112212111222122212111221121121212122212211121212112222122111122211211121211111111111111111111111111", "positions_angstrom": [[6.392, 8.954, 9.777], [10.329, 9.98, 5.299], [3.38, 1.358, 6.002], [6.757, 5.049, 8.196], [0.722, 9.446, 9.81], [6.169, 8.656, 5.499], [4.841, 9.188, 7.681], [3.441, 9.224, 11.543], [2.154, 1.817, 12.516], [3.032, 5.545, 5.074], [8.821, 7.913, 5.375], [7.364, 7.682, 6.042], [7.902, 3.769, 6.227], [5.802, 9.03, 13.909], [3.678, 1.926, 10.449], [0.332, 0.782, 6.117], [10.494, 8.426, 7.407], [4.352, 2.025, 8.966], [10.331, 9.633, 8.496], [9.469, 2.91, 8.223], [7.611, 2.71, 12.813], [4.723, 3.605, 8.823], [5.165, 5.903, 10.249], [5.511, 0.866, 9.069], [10.488, 4.592, 6.519], [1.016, 7.548, 5.108], [10.268, 3.458, 9.524], [3.54, 8.05, 5.736], [9.413, 3.357, 6.662], [4.788, 6.327, 11.783], [3.787, 5.208, 17.811], [0.295, 0.471, 7.721], [0.796, 2.478, 10.307], [10.304, 8.426, 5.777], [3.836, 7.679, 11.878], [1.853, 0.997, 5.682], [0.411, 9.59, 11.397], [6.075, 6.736, 12.652], [3.676, 1.592, 12.028], [7.12, 4.125, 15.029], [0.686, 2.013, 11.86], [9.912, 2.078, 5.795], [6.963, 6.157, 5.738], [6.573, 3.775, 10.642], [0.731, 4.676, 8.985], [3.625, 4.202, 5.84], [1.872, 6.428, 7.239], [3.879, 5.213, 12.509], [7.761, 8.364, 9.131], [3.816, 9.49, 10.003], [5.829, 4.611, 9.475], [10.491, 0.567, 11.841], [3.558, 1.579, 7.609], [3.666, 2.724, 5.15], [4.494, 2.535, 13.068], [5.158, 9.774, 9.13], [4.061, 0.022, 12.337], [4.324, 0.111, 5.535], [2.386, 6.914, 5.756], [5.187, 4.408, 6.207], [7.48, 7.823, 7.642], [6.534, 7.658, 13.924], [4.714, 9.126, 6.08], [2.556, 3.998, 7.063], [1.875, 9.146, 11.989], [7.865, 3.8, 11.631], [7.581, 2.698, 14.459], [10.454, 3.012, 12.864], [6.7, 4.818, 6.584], [1.29, 4.928, 7.475], [1.851, 4.364, 14.071], [8.789, 9.619, 9.004], [6.451, 5.814, 23.862], [1.201, 8.568, 22.101], [2.707, 3.377, 17.62], [1.193, 5.841, 21.91], [10.004, 7.042, 19.94], [5.094, 7.43, 18.618], [2.951, 4.657, 20.299], [4.705, 8.57, 22.09], [4.704, 0.595, 21.905], [6.452, 0.564, 23.857], [8.762, 4.788, 17.944], [2.949, 5.816, 23.856], [9.954, 9.688, 22.399], [8.2, 1.851, 23.494], [7.88, 7.561, 18.84], [8.2, 7.1, 23.492], [1.094, 0.617, 19.832], [2.99, 7.215, 19.969], [1.228, 7.418, 18.164], [4.701, 1.853, 23.488], [4.7, 3.319, 22.099], [4.801, 0.927, 19.754], [6.432, 5.027, 20.238], [9.951, 8.253, 23.926], [6.38, 6.916, 15.389], [8.191, 0.91, 19.811], [6.449, 8.256, 23.913], [4.561, 5.758, 19.776], [4.701, 7.105, 23.483], [9.679, 5.06, 15.07], [6.449, 3.006, 23.923], [6.542, 1.918, 19.72], [1.197, 3.316, 22.098], [9.948, 5.811, 23.862], [8.207, 8.565, 22.101], [9.985, 8.532, 18.507], [9.946, 4.435, 22.392], [9.948, 3.004, 23.919], [6.317, 5.571, 17.436], [9.933, 4.537, 20.219], [8.291, 5.802, 19.716], [2.948, 4.436, 22.392], [9.888, 1.934, 20.047], [2.954, 8.255, 23.913], [2.956, 8.628, 18.503], [9.954, 0.563, 23.871], [10.142, 3.275, 18.496], [4.147, 5.53, 15.097], [2.949, 3.005, 23.919], [2.954, 9.688, 22.388], [8.207, 0.59, 21.914], [4.702, 5.84, 21.906], [0.679, 8.02, 14.418], [1.199, 1.852, 23.491], [2.956, 0.564, 23.855], [4.638, 10.056, 18.255], [0.9, 3.033, 16.328], [6.466, 9.878, 20.228], [7.925, 5.547, 16.234], [6.451, 4.437, 22.393], [8.198, 3.312, 22.099], [1.198, 7.102, 23.49], [6.76, 9.811, 16.564], [1.399, 2.136, 18.614], [8.198, 5.84, 21.91], [1.267, 6.017, 19.718], [9.02, 7.308, 16.437], [2.963, 10.175, 20.244], [1.197, 0.593, 21.91], [9.978, 9.816, 20.225], [6.458, 9.688, 22.388], [6.472, 8.959, 18.432], [9.098, 2.309, 15.039], [1.179, 4.65, 18.252], [8.329, 7.194, 10.116], [9.719, 8.692, 11.93], [8.089, 5.242, 12.292], [8.302, 10.048, 18.33], [6.821, 1.487, 15.232], [8.224, 7.555, 13.721], [9.01, 6.872, 11.89], [8.783, 1.873, 17.655], [8.709, 10.158, 14.595], [8.316, 0.454, 16.352], [0.148, 6.181, 11.884], [3.656, 3.957, 14.162], [3.582, 2.964, 15.748], [9.11, 3.685, 10.606], [9.57, 8.504, 15.06], [3.717, 8.0, 16.619], [1.268, 9.811, 18.359], [9.906, 9.684, 16.592], [5.102, 0.04, 15.226], [4.79, 6.427, 16.655], [0.094, 3.549, 14.74], [1.903, 6.681, 13.156], [3.956, 2.351, 18.743]]}, "structure_after_r2SCAN": {"cell_angstrom": [10.5, 10.5, 29.0], "elements": "O O Si O O O O Si O O O Si O O O Si O Si Si O O O O O O O Si O Si Si O O O Si O O Si O Si O Si O O O O Si O O Si O Si O O O O Si O O Si O O Si Si O O Si Si O Si Si O O O O Hf O O O O O O O O O Hf Hf O Hf Hf O O Hf O Hf O O O Hf O Hf Hf O O O O O O Hf Hf O O O Hf Hf O O Hf O Hf O O Hf O O O Hf O O O O Hf Hf O Hf O O O Hf O O O O Hf Hf O O O O O O O O Ta O O Ta O Ta O O Ta O O O Ca Ta Ta Ca O", "tags": "1000100110000110010010110010011010101111100110011111001110000100111100112212111222122212111221121121212122212211121212112222122111122211211121211111111111111111111111111", "positions_angstrom": [[6.409, 8.972, 9.772], [10.329, 9.98, 5.299], [3.38, 1.358, 6.002], [6.757, 5.049, 8.196], [0.73, 9.436, 9.798], [6.169, 8.656, 5.499], [4.841, 9.188, 7.681], [3.513, 9.27, 11.528], [2.249, 1.937, 12.501], [3.032, 5.545, 5.074], [8.821, 7.913, 5.375], [7.364, 7.682, 6.042], [7.902, 3.769, 6.227], [5.902, 9.08, 13.75], [3.701, 1.893, 10.411], [0.332, 0.782, 6.117], [10.494, 8.426, 7.407], [4.381, 2.021, 8.942], [10.331, 9.633, 8.496], [9.469, 2.91, 8.223], [7.656, 2.729, 12.764], [4.723, 3.605, 8.823], [5.184, 5.964, 10.16], [5.567, 0.888, 9.012], [10.488, 4.592, 6.519], [1.016, 7.548, 5.108], [10.286, 3.459, 9.51], [3.54, 8.05, 5.736], [9.413, 3.357, 6.662], [4.837, 6.365, 11.704], [3.926, 5.271, 17.629], [0.295, 0.471, 7.721], [0.829, 2.47, 10.256], [10.304, 8.426, 5.777], [3.924, 7.731, 11.834], [1.853, 0.997, 5.682], [0.483, 9.605, 11.391], [6.138, 6.724, 12.573], [3.758, 1.634, 12.0], [7.223, 4.185, 14.958], [0.774, 2.05, 11.823], [9.912, 2.078, 5.795], [6.963, 6.157, 5.738], [6.58, 3.836, 10.646], [0.738, 4.687, 8.982], [3.625, 4.202, 5.84], [1.872, 6.428, 7.239], [3.894, 5.245, 12.369], [7.772, 8.395, 9.113], [3.848, 9.56, 9.986], [5.825, 4.626, 9.462], [10.618, 0.59, 11.849], [3.558, 1.579, 7.609], [3.666, 2.724, 5.15], [4.632, 2.598, 12.958], [5.191, 9.802, 9.11], [4.096, 0.065, 12.343], [4.324, 0.111, 5.535], [2.386, 6.914, 5.756], [5.187, 4.408, 6.207], [7.48, 7.823, 7.642], [6.622, 7.704, 13.793], [4.714, 9.126, 6.08], [2.556, 3.998, 7.063], [1.95, 9.156, 11.947], [7.896, 3.835, 11.605], [7.654, 2.746, 14.406], [10.523, 3.076, 12.778], [6.7, 4.818, 6.584], [1.29, 4.928, 7.475], [1.929, 4.461, 14.001], [8.784, 9.658, 8.977], [6.645, 5.884, 23.659], [1.395, 8.638, 21.899], [2.873, 3.442, 17.486], [1.386, 5.91, 21.708], [10.185, 7.108, 19.714], [5.232, 7.504, 18.421], [3.142, 4.709, 20.089], [4.898, 8.64, 21.887], [4.897, 0.664, 21.702], [6.645, 0.634, 23.655], [8.922, 4.836, 17.771], [3.142, 5.885, 23.653], [10.147, 9.758, 22.196], [8.393, 1.92, 23.292], [8.024, 7.591, 18.664], [8.394, 7.169, 23.289], [1.275, 0.668, 19.639], [3.18, 7.271, 19.781], [1.432, 7.486, 17.97], [4.895, 1.922, 23.286], [4.893, 3.388, 21.897], [4.997, 0.98, 19.546], [6.619, 5.079, 20.057], [10.144, 8.322, 23.724], [6.5, 6.994, 15.271], [8.387, 0.957, 19.606], [6.642, 8.325, 23.711], [4.753, 5.802, 19.579], [4.894, 7.174, 23.281], [9.782, 5.141, 14.932], [6.642, 3.075, 23.72], [6.734, 1.954, 19.511], [1.39, 3.385, 21.896], [10.142, 5.88, 23.659], [8.4, 8.634, 21.899], [10.181, 8.592, 18.296], [10.14, 4.504, 22.189], [10.141, 3.073, 23.717], [6.453, 5.637, 17.318], [10.127, 4.609, 20.034], [8.472, 5.858, 19.541], [3.141, 4.506, 22.189], [10.071, 1.992, 19.879], [3.148, 8.324, 23.71], [3.142, 8.688, 18.322], [10.148, 0.632, 23.668], [10.317, 3.332, 18.33], [4.33, 5.538, 14.933], [3.142, 3.074, 23.716], [3.148, 9.757, 22.185], [8.4, 0.659, 21.711], [4.896, 5.909, 21.704], [0.824, 8.068, 14.291], [1.393, 1.921, 23.288], [3.149, 0.633, 23.653], [4.842, 10.139, 18.007], [0.981, 3.072, 16.223], [6.651, 9.922, 20.026], [8.064, 5.638, 16.115], [6.644, 4.506, 22.191], [8.391, 3.381, 21.896], [1.391, 7.171, 23.288], [6.977, 9.776, 16.358], [1.589, 2.216, 18.483], [8.392, 5.909, 21.707], [1.454, 6.084, 19.524], [9.176, 7.412, 16.283], [3.161, 10.218, 20.024], [1.39, 0.662, 21.707], [10.158, 9.875, 20.018], [6.651, 9.757, 22.186], [6.656, 8.996, 18.24], [9.183, 2.368, 14.947], [1.34, 4.723, 18.064], [8.384, 7.231, 10.067], [9.796, 8.715, 11.954], [8.169, 5.267, 12.264], [8.484, 10.08, 18.127], [6.904, 1.528, 15.176], [8.3, 7.583, 13.619], [9.087, 6.883, 11.815], [8.959, 1.903, 17.522], [8.864, 10.252, 14.409], [8.474, 0.504, 16.191], [0.222, 6.2, 11.739], [3.735, 4.001, 14.041], [3.659, 2.986, 15.604], [9.124, 3.69, 10.574], [9.703, 8.585, 14.866], [3.89, 8.081, 16.413], [1.45, 9.885, 18.147], [10.099, 9.765, 16.382], [5.202, -0.009, 15.224], [4.938, 6.486, 16.497], [0.191, 3.618, 14.646], [1.975, 6.69, 13.027], [4.151, 2.424, 18.577]]}, "run_times": ["melt and quench of 2 cells with the learned potential PET-MAD, 64 runs (169 atoms): 2,121 to 4,996 s each on 4 vCPUs (AMD EPYC, Intel Xeon).", "r²SCAN relaxation, 128 runs (169 atoms): 104 to 1,045 s each on 16 vCPUs (AMD EPYC, Intel Xeon).", "HSE06 single point, 4 runs (169 atoms): 406 to 755 s each on 16 vCPUs (AMD EPYC)."]}